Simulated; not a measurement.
{"property": "how strain changes a hop's barrier", "host": "zinc-blende InP", "formula": "InP", "defect": "B on a site of In paired with a vacancy of In", "symbol": "B_In–v_In", "method": "Plane-wave PAW DFT, in a supercell of 256 sites with one k-point away from Γ, Gaussian smearing of 0.01 eV and no symmetry, at 0 K and without vibrations, dispersion or spin–orbit coupling. The starts are the lowest form and the highest saddle of the lowest path for long-range travel that a search with elastic bands had found in r²SCAN, without strain and with an older build. That path keeps the vacancy within 5.8 Å of the guest. r²SCAN relaxed the atoms to 0.005 eV/Å without strain, and to 0.01 at each strain of the series. The saddle, to twice those forces, came from a minimum-mode search that tested its curvature and order once but not its ends, and was mostly followed by relaxations across that mode and our own Newton steps along it. HSE06 and PBEsol each moved the atoms again, without strain. Each method has its own lattice and elastic constants, and its cutoff's middle is 450 eV in r²SCAN, 390 eV in HSE06 and 390 eV in PBEsol. Each relaxed cell was searched for lower electronic states. A strained one starts from the unstrained structure and magnetic order, so another form may come lower under strain. Dipoles come from the stress less the perfect supercell's, averaged over the defect's own symmetry. Charged formation energies have Kumagai and Oba's correction, with r²SCAN's static permittivity and its slope in the strain. Their dipoles take the band edge's own slope, in place of the program's estimated offset. A barrier is a plain difference of energies.", "known_error": "This kind missed its check against measurements. The main methods missed five measured migration volumes, all small, by 93% of their mean size on average. Only one was in a host with a gap, germanium, where r²SCAN has the right sign but over twice the size. No saddle's anisotropy was checked. A migration volume can depend on the supercell's size, mostly in oxides and Ge. In r²SCAN a larger supercell changed 13 of 77 migration volumes by over 10% and 0.5 Å³, with a median of 19% among those. Ten of them were among the 32 in oxides, and two among the five in Ge.", "definitions": "Strain and stress are positive in tension. The conventional cell's a lies along x and its b in the plane of x and y, and tensors are listed as xx, yy, zz, yz, xz and xy. The elastic dipole is minus the formation energy's slope in the strain, with the atoms' chemical potentials fixed. The relaxation volume is that energy's slope in the pressure, where 1 Å³ is 6.24 meV/GPa. It's the crystal's change of volume at a fixed number of sites. An atom's listed neighbours are only its nearest, and may leave out bonds that are over about a tenth longer. So these volumes and the series leave out the new site that a vacancy's atom may take elsewhere, which its formation volume and enthalpy would include. A charged defect's values depend on where its electrons go, and have the Fermi level tied to the valence band's top unless they name the conduction band. Where a strain splits either edge, dipoles and slopes take its mean. The barrier is the saddle's energy over the lowest form's, which needn't lie beside it, and leaves out the defect's formation. The migration dipole is the saddle's less the mean over the lowest form's orientations, and a positive migration volume means that pressure raises the barrier. Under biaxial strain the crystal is a film on the named plane with a free face, and under uniaxial stress a bar along the named direction with free sides, both by linear elasticity. Slopes are for the printed orientation under each equivalent plane or direction. The series takes at each sign the one that lowers the energy most, as if the defect could turn, and does so for the form and the saddle separately, so it gives the easiest copy of this hop, which needn't be enough for long-range travel. The barrier's slopes hold only while a strain splits the lowest form's orientations by less than kT.", "notes": ["This charge needn't be the stable one at a given Fermi level."], "host_crystal": {"space_group": "F-43m", "a_b_c_Å": {"r²SCAN": [5.907, 5.907, 5.907], "HSE06": [5.902, 5.902, 5.902], "PBEsol": [5.878, 5.878, 5.878]}, "volume_per_atom_Å3": {"r²SCAN": 25.76, "HSE06": 25.7, "PBEsol": 25.39}, "bulk_modulus_GPa": {"r²SCAN": 68, "HSE06": 69, "PBEsol": 67}, "elastic_constants_in_r²SCAN_GPa": {"C11": 98, "C12": 53, "C44": 46}, "band_gap_eV": {"r²SCAN": 1.03, "HSE06": 1.36, "PBEsol": 0.57}, "gap_under_pressure_meV_per_GPa": {"r²SCAN": 85.5, "HSE06": 88.5, "PBEsol": 80.2}}, "lowest_form": {"charge": -3, "net_spin_μB": 0, "structure_in_r²SCAN": {"point_group_within_0.04_Å": "m", "in_words": "One B has 4 P at 2.02 to 2.11 Å, and lies on a site of In, which in the perfect crystal has 4 neighbours at a mean 2.56 Å. A site of In, which in the perfect crystal has 4 neighbours at a mean 2.56 Å, is empty, with 3 P at 2.21 to 2.25 Å and 1 P at 2.65 Å from its middle. The host's other largest moves are P by 0.57 Å, P by 0.48 Å, P by 0.48 Å and P by 0.41 Å.", "nearest_atoms_Å": ["B -1.49 -1.49 -0.03", "P -0.24 -0.23 -0.99", "P -2.71 -2.71 -1.19", "P -2.67 -0.27 1.23", "P -0.27 -2.67 1.23", "P 0.22 2.80 1.28", "P 2.80 0.22 1.28", "P 2.79 2.79 -1.25"]}, "Bader_charges_and_volumes_in_r²SCAN": "B +0.50 e and 8.7 Å³; the perfect host's In +0.98 e and 21.6 Å³; the perfect host's P -0.98 e and 30.0 Å³", "elastic_dipole_eV": {"r²SCAN": [-22.0, -22.0, -24.9, 0.0, 0.0, 1.8], "HSE06": [-22.1, -22.1, -25.2, 0.1, 0.1, 2.0], "PBEsol": [-24.1, -24.1, -26.9, 0.1, 0.1, 2.1]}, "relaxation_volume_Å3": {"r²SCAN": -53.9, "HSE06": -53.5, "PBEsol": -60.1}, "relaxation_volume_with_the_Fermi_level_at_the_conduction_band_Å3": {"r²SCAN": -95.0, "HSE06": -96.0, "PBEsol": -98.7}}, "saddle": {"charge": -3, "net_spin_μB": 0, "structure_in_r²SCAN": {"point_group_within_0.04_Å": "1", "in_words": "One B lies between the sites, with 2 P at 1.85 to 1.96 Å. A site of In, which in the perfect crystal has 4 neighbours at a mean 2.56 Å, is empty, with 3 P at 2.25 to 2.33 Å and 1 P at 2.82 Å from its middle. A site of In, which in the perfect crystal has 4 neighbours at a mean 2.56 Å, is empty, with 1 P at 2.09 Å and 3 P at 2.25 to 2.38 Å from its middle. The host's other largest moves are P by 0.52 Å, P by 0.49 Å, P by 0.43 Å and In by 0.34 Å.", "nearest_atoms_Å": ["B 0.37 -0.62 0.15", "P 0.26 0.48 -1.33", "P -0.02 -2.24 1.18", "P -2.96 -2.46 -1.39", "P 2.62 3.09 -1.35", "P -0.03 3.08 1.25", "P -2.95 0.17 1.25", "P 2.42 0.15 1.23", "In 3.99 1.75 2.65"]}, "Bader_charges_and_volumes_in_r²SCAN": "B +0.25 e and 12.4 Å³", "elastic_dipole_eV": {"r²SCAN": [-14.5, -16.7, -15.6, 4.2, -2.6, -2.5], "HSE06": [-14.0, -16.3, -15.4, 4.3, -2.8, -2.5], "PBEsol": [-17.5, -19.5, -18.6, 3.3, -1.7, -2.0]}, "relaxation_volume_Å3": {"r²SCAN": -36.7, "HSE06": -35.2, "PBEsol": -44.5}, "relaxation_volume_with_the_Fermi_level_at_the_conduction_band_Å3": {"r²SCAN": -77.7, "HSE06": -77.8, "PBEsol": -83.0}}, "hop": {"largest_moves_between_its_ends": "B by (3.0, 3.0, 0.0) Å", "barrier_eV": {"r²SCAN": 2.72, "HSE06": 2.87, "PBEsol": 2.78}, "migration_dipole_eV": {"r²SCAN": [8.4, 6.3, 7.3, 4.2, -2.6, -2.5], "HSE06": [9.1, 6.8, 7.7, 4.3, -2.8, -2.5], "PBEsol": [7.5, 5.5, 6.4, 3.3, -1.7, -2.0]}, "migration_volume_Å3": {"r²SCAN": 17.3, "HSE06": 18.2, "PBEsol": 15.6}, "slopes_of_the_barrier": {"meV_per_%_of_biaxial_strain": {"(0 0 1)": {"r²SCAN": -67, "HSE06": -77, "PBEsol": -59}, "(0 1 0)": {"r²SCAN": -89, "HSE06": -95, "PBEsol": -78}, "(1 0 0)": {"r²SCAN": -44, "HSE06": -48, "PBEsol": -35}}, "meV_per_%_of_strain_under_uniaxial_stress": {"[1 1 0]": {"r²SCAN": -9, "HSE06": -13, "PBEsol": -9}, "[1 -1 0]": {"r²SCAN": -58, "HSE06": -64, "PBEsol": -49}, "[1 0 -1]": {"r²SCAN": -71, "HSE06": -76, "PBEsol": -55}, "[0 1 1]": {"r²SCAN": -64, "HSE06": -67, "PBEsol": -51}, "[0 1 -1]": {"r²SCAN": 20, "HSE06": 20, "PBEsol": 16}, "[1 0 1]": {"r²SCAN": -17, "HSE06": -18, "PBEsol": -22}}}, "classical_rates_with_an_assumed_prefactor_of_1e13_per_s": {"at_400_°C": {"log10_of_hops_per_s": {"r²SCAN": -7.4, "HSE06": -8.5, "PBEsol": -7.8}, "factor_at_1_GPa_of_pressure": {"r²SCAN": 0.16, "HSE06": 0.14, "PBEsol": 0.19}, "range_of_the_methods_in_decades": 1.1}}}, "agreement_of_the_methods": "Each of the defect's volumes and slopes has 3 methods. Of the 14 that aren't close to zero, they agree on every sign, and their range is a median 20% of the largest size.", "series_in_r²SCAN": {"hydrostatic_pressure": {"volume_change_%": [-1.5, 0.0, 1.5], "pressure_GPa": [1.06, 0.0, -0.99], "lowest_form": {"mean_distance_from_B_to_its_4_nearest_P_Å": [2.07, 2.081, 2.091], "mean_distance_from_an_empty_site_of_In_to_its_neighbours_Å": [2.287, 2.33, 2.372]}, "saddle": {"mean_distance_from_B_to_its_2_nearest_P_Å": [1.896, 1.902, 1.908], "mean_distance_from_an_empty_site_of_In_to_its_neighbours_Å": [2.3, 2.335, 2.369]}, "barrier_eV": [2.829, 2.721, 2.609]}, "biaxial_strain_on_(0 0 1)_unless_another_is_named": {"strain_%": [-2.0, -1.0, 0.0, 1.0, 2.0], "stress_GPa": [-1.98, -0.96, 0.0, 0.9, 1.75], "volume_change_per_unit_strain": 0.91, "lowest_form": {"plane": ["(0 1 0)", "(0 1 0)", null, "(0 0 1)", "(0 0 1)"], "mean_distance_from_B_to_its_4_nearest_P_Å": [2.066, 2.073, 2.081, 2.085, 2.09], "mean_distance_from_an_empty_site_of_In_to_its_neighbours_Å": [2.288, 2.307, 2.33, 2.362, 2.396]}, "saddle": {"plane": ["(1 0 0)", "(1 0 0)", null, "(0 1 0)", "(0 1 0)"], "mean_distance_from_B_to_its_2_nearest_P_Å": [1.891, 1.898, 1.902, 1.906, 1.908], "mean_distance_from_an_empty_site_of_In_to_its_neighbours_Å": [2.302, 2.317, 2.335, 2.354, 2.376]}, "barrier_eV": [2.81, 2.777, 2.721, 2.667, 2.601]}, "uniaxial_stress_along_[1 1 0]_unless_another_is_named": {"strain_%": [-1.0, 0.0, 1.0], "stress_GPa": [-0.94, 0.0, 0.91], "volume_change_per_unit_strain": 0.45, "lowest_form": {"direction": ["[1 0 -1]", null, "[1 1 0]"], "mean_distance_from_B_to_its_4_nearest_P_Å": [2.077, 2.081, 2.081], "mean_distance_from_an_empty_site_of_In_to_its_neighbours_Å": [2.318, 2.33, 2.348]}, "saddle": {"direction": ["[0 1 -1]", null, "[1 0 -1]"], "mean_distance_from_B_to_its_2_nearest_P_Å": [1.9, 1.902, 1.901], "mean_distance_from_an_empty_site_of_In_to_its_neighbours_Å": [2.33, 2.335, 2.348]}, "barrier_eV": [2.708, 2.721, 2.685]}}, "run_times": ["r²SCAN relaxation and search for lower states of the perfect supercell, in the DFT code (256 atoms): 167 s on 32 vCPUs (AMD EPYC).", "r²SCAN relaxation and search for lower states, in the DFT code (255 atoms): 176 s on 32 vCPUs (AMD EPYC).", "r²SCAN relaxations and searches for lower states under strain of the perfect supercell, in the DFT code, 7 runs (256 atoms): 262 to 556 s each on 32 vCPUs (AMD EPYC).", "r²SCAN relaxations and searches for lower states under strain, in the DFT code (255 atoms): 1,322 s on 32 vCPUs (AMD EPYC).", "r²SCAN saddle search and search for lower states, in the DFT code (255 atoms): 832 s on 32 vCPUs (AMD EPYC).", "r²SCAN saddle searches and searches for lower states under strain, in the DFT code (255 atoms): 1,922 s on 32 vCPUs (AMD EPYC).", "HSE06 relaxation and search for lower states of the perfect supercell, in the DFT code (256 atoms): 72 s on one H200.", "HSE06 relaxation and search for lower states, in the DFT code (255 atoms): 74 s on one H100.", "HSE06 saddle search and search for lower states, in the DFT code (255 atoms): 98 s on one H200.", "PBEsol relaxation and search for lower states of the perfect supercell, in the DFT code (256 atoms): 129 s on 32 vCPUs (AMD EPYC).", "PBEsol relaxation and search for lower states, in the DFT code (255 atoms): 183 s on 32 vCPUs (AMD EPYC).", "PBEsol saddle search and search for lower states, in the DFT code (255 atoms): 314 s on 32 vCPUs (AMD EPYC)."]}